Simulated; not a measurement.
{"formula": "Hf4Zr3", "space_group": "P6_3/m", "property": "relaxed structure and formation energy", "method": {"name": "r²SCAN", "program": "dft", "known_error": "On alloys and other crystals with few anions or none in our tests, it missed measured formation enthalpies by 0.05 eV per atom and volumes by 1.5% on average. Its competing phases and elements may have used any of our builds. Put on one zero, their energies agreed within 0.13 meV per atom in nine of ten, but about one magnetic run in fifty ended in another state."}, "notes": ["A learned potential took the relaxation's first steps, and DFT finished it. No distortion of lower symmetry was looked for, except any that an order of spins or orbitals brings, so the crystal may be unstable against one.", "The values with spin–orbit coupling rest on a further run, with no atom moved. All the others leave it out.", "The hull is built from a list of measured and predicted phases of these elements, in the same method. Most of those were relaxed by a learned potential and then loosely by DFT, which in a few left the potential's cell as it was.", "In our tests the cohesive energies of 22 transition metals missed by 0.4 eV per atom on average, and a compound carries its elements' errors in proportion.", "The states at the Fermi level are averaged over about 0.1 eV.", "A label such as Hf1 counts that element's sites, in the structure's order.", "The formation energy is relative to hcp Hf and ω-Zr (lower in r²SCAN than its usual form).", "Our list of phases has no other structure of this formula, so none was compared."], "structure": {"cell": {"a": 8.521, "c": 5.089}, "sites": [["Hf", "2c", "1/3", "2/3", 0.25], ["Hf", "6h", 0.4808, 0.097, 0.25], ["Zr", "6h", 0.0496, 0.808, 0.25]], "relaxed_in": "r²SCAN", "before_relaxation": {"source": "a calculated one from the Alexandria database", "space_group": "P6_3/m", "cell": {"a": 8.505, "c": 5.103}, "sites": [["Hf", "2c", "1/3", "2/3", 0.25], ["Hf", "6h", 0.48, 0.0967, 0.25], ["Zr", "6h", 0.049, 0.808, 0.25]]}}, "values": {"formation_energy_eV_per_atom": 0.008, "energy_above_hull_meV_per_atom": 27, "cohesive_energy_eV_per_atom": 6.07, "band_gap_eV": 0.0, "states_at_fermi_level_per_eV_per_atom": 0.71, "unenhanced_sommerfeld_coefficient_mJ_per_K2_per_mol_of_atoms": 1.67, "density_g_per_cm3": 10.25, "volume_Å3_per_atom": 22.86, "magnetic_order": "none", "formation_energy_with_spin_orbit_eV_per_atom": 0.006, "band_gap_with_spin_orbit_eV": 0.0, "states_at_fermi_level_with_spin_orbit_per_eV_per_atom": 0.71, "dimensions_of_bonding": 3, "is_polar": false, "nearest_neighbours_Å": {"Hf–Hf": 3.14, "Hf–Zr": 3.16}, "neighbours": {"Hf1": "9 Hf (6 at 3.14 and 3 at 3.23 Å) and 3 Zr at 3.19 Å [anticuboctahedron]", "Hf2": "7 Hf (4 at 3.14, 2 at 3.18 and 1 at 3.23 Å) and 5 Zr at 3.16 to 3.26 Å [anticuboctahedron]", "Zr": "6 Hf at 3.16 to 3.26 Å and 6 Zr (4 at 3.17 and 2 at 3.26 Å) [anticuboctahedron]"}, "lowest_mixture_of_other_formulas": [{"formula": "HfZr2", "space_group": "P6/mmm", "share_of_atoms": 0.643, "formation_energy_eV_per_atom": -0.03, "structure_is_from": "OQMD"}, {"formula": "Hf", "share_of_atoms": 0.357}], "energy_above_that_mixture_meV_per_atom": 27}, "notes_on_the_results": {"notes": ["The relaxed crystal is itself among the listed phases, one from Alexandria.", "No lower state came from starting with parallel or opposed spins."]}, "run_times": {"relaxation_and_ground_state": ["The learned potential PET-MAD, first guess at the structure, which DFT may not use (14 atoms): 15 s on 4 vCPUs (AMD EPYC).", "r²SCAN single point, 7 runs (14 atoms): from 10 s (112 k-points, light settings) to 54 s (112 k-points, spin-polarised, light settings) on 4 vCPUs, summing to 3.8 min.", "r²SCAN single point, 6 runs: from 10 s (14 atoms, 360 k-points) to 33 s (28 atoms, 56 k-points, spin-polarised, light settings) on 16 vCPUs (AMD EPYC), summing to 2.0 min.", "r²SCAN relaxation (14 atoms, 200 k-points, 4 steps): 10 s on 16 vCPUs (AMD EPYC).", "r²SCAN single point with band energies (14 atoms, 200 k-points, bands at 108 k-points): 11 s on 16 vCPUs (AMD EPYC).", "r²SCAN single point with density of states (14 atoms, 96 k-points, 768-point k-mesh for the density of states): 23 s on 16 vCPUs (Intel Xeon).", "r²SCAN+SOC single point with density of states (14 atoms, 96 k-points, 768-point k-mesh for the density of states): 45 s on 16 vCPUs (AMD EPYC).", "Together these used 73 vCPU-minutes."]}}